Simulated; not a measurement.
{"material": "amorphous Ta₀.₆Y₀.₄O₂.₁ on 4H-SiC", "family": "amorphous insulators on GaN and silicon carbide", "design": {"channel": "4H-SiC", "host": "Ta", "guest": "Y", "share": 0.4, "nitrogen": 0}, "what": "one periodic stack of amorphous Ta₀.₆Y₀.₄O₂.₁ and 4H-SiC(0001), with two interfaces", "formula": "Ta18Y12C120H24O75Si120", "method": "Quenched from the melt with the learned potential PET-MAD, and partly relaxed in r²SCAN with the channel's inner planes held. The barriers use this stack's line-up, HSE06 edges for the channel, and dielectric-dependent PBE0 edges for the vibrating glass. The channel is two mirrored halves, whose backs are capped with hydrogen and face each other across a gap.", "check_against_measurements": {"summary": "Barriers for holes were compared with 18 photoemission values from three groups, mostly of simple oxides on GaN. A change of insulator within one group's values was 0.63 eV off, against 1.03 eV for predicting no change, but among the metal oxides alone it was hardly better than predicting no change. Barriers for electrons failed the same check (1.6 eV off, no better than no change), and oxynitrides, the interface's own dipole and the other properties are unchecked.", "properties": {"barrier for holes": {"bar": "missed, with an error in a change of 0.63 eV, where 0.5 was allowed and predicting no change gives 1.03", "least_change_taken_as_resolved": "0.65 eV"}}, "failed": {"barrier for electrons": "an error in a change of 1.63 eV, against a bar of 0.50 and 1.60 for predicting no change"}}, "known_limit": "Against 12 measured cases on GaN and SiC, ten of this method's conduction edges were within about 0.8 eV, as often high as low. MgO's was about 3 eV too low, and that of an oxide of Al and Ti 1.5 eV too high. So a change in the barrier for electrons between insulators was no better than predicting none.", "caveats": ["By our own rule, a cell is partly crystallised if its cations' strongest Bragg peak is over half a perfect crystal's. Glassy ones have 0.15 to 0.4 of it, and some lie between.", "The hybrid's gaps of these glasses can miss those of real films by about 2 eV either way. Silica's is 9.9 eV against a measured 8.9 (Afanas'ev and Stesmans, 2000), and MgO's barriers on GaN are 2.3 eV for holes and 0.1 for electrons, against a measured 1.2 and 2.8 (Supardan and colleagues, 2019)."], "quench_ps": 14.1, "partly_crystallised": false, "strongest_bragg_peak_of_the_cations": 0.263, "barriers_ev": {"electrons": 0.164, "holes": 2.456}, "r2scan_gap_at_one_k_point_ev": 2.208, "largest_force_left_ev_angstrom": 0.234, "structure_from_learned_potential": {"lattice_angstrom": [[9.228, 5.328, 0.0], [-9.228, 5.328, 0.0], [0.0, 0.0, 45.004]], "sites_fractional": [["Si", 0.0006, 0.5011, 0.6082], ["Si", 0.1662, 0.8328, 0.6082], ["Si", 0.9997, 0.0014, 0.609], ["Si", 0.1658, 0.3352, 0.6091], ["Si", 0.3294, 0.6666, 0.6085], ["Si", 0.3304, 0.1637, 0.6087], ["Si", 0.5, 0.5055, 0.6104], ["Si", 0.6617, 0.8316, 0.6093], ["Si", 0.498, 0.0015, 0.6079], ["Si", 0.6643, 0.3334, 0.6088], ["Si", 0.8344, 0.6696, 0.6102], ["Si", 0.8365, 0.1675, 0.6089], ["C", 0.1655, 0.6666, 0.594], ["C", 0.3323, 0.0003, 0.5938], ["C", 0.1657, 0.1681, 0.5953], ["C", 0.3326, 0.5009, 0.5954], ["C", 0.4967, 0.8335, 0.595], ["C", 0.4977, 0.3351, 0.5959], ["C", 0.6666, 0.6678, 0.5952], ["C", 0.8312, 0.9983, 0.5956], ["C", 0.6685, 0.1683, 0.5954], ["C", 0.832, 0.5002, 0.5957], ["C", 0.9994, 0.8353, 0.5951], ["C", 0.0001, 0.334, 0.5944], ["Si", 0.1666, 0.6666, 0.5527], ["Si", 0.333, 1.0, 0.5526], ["Si", 0.1665, 0.1669, 0.5532], ["Si", 0.3333, 0.5, 0.5533], ["Si", 0.4991, 0.8331, 0.553], ["Si", 0.4995, 0.334, 0.5535], ["Si", 0.6667, 0.6668, 0.5534], ["Si", 0.8328, 0.9992, 0.5533], ["Si", 0.6674, 0.1673, 0.5531], ["Si", 0.8329, 0.5, 0.5534], ["Si", 0.9995, 0.8338, 0.5532], ["Si", 0.0001, 0.3335, 0.5529], ["C", 0.1667, 0.5, 0.5391], ["C", 0.3333, 0.8333, 0.5391], ["C", 0.1667, 1.0, 0.5391], ["C", 0.3333, 0.3333, 0.5391], ["C", 0.5, 0.6667, 0.5391], ["C", 0.5, 0.1667, 0.5391], ["C", 0.6667, 0.5, 0.5391], ["C", 0.8333, 0.8333, 0.5391], ["C", 0.6667, 1.0, 0.5391], ["C", 0.8333, 0.3333, 0.5391], ["C", 0.0, 0.6667, 0.5391], ["C", 0.0, 0.1667, 0.5391], ["Si", 0.1667, 0.5, 0.497], ["Si", 0.3333, 0.8333, 0.497], ["Si", 0.1667, 1.0, 0.497], ["Si", 0.3333, 0.3333, 0.497], ["Si", 0.5, 0.6667, 0.497], ["Si", 0.5, 0.1667, 0.497], ["Si", 0.6667, 0.5, 0.497], ["Si", 0.8333, 0.8333, 0.497], ["Si", 0.6667, 1.0, 0.497], ["Si", 0.8333, 0.3333, 0.497], ["Si", 0.0, 0.6667, 0.497], ["Si", 0.0, 0.1667, 0.497], ["C", 0.1667, 0.6667, 0.483], ["C", 0.3333, 0.0, 0.483], ["C", 0.1667, 0.1667, 0.483], ["C", 0.3333, 0.5, 0.483], ["C", 0.5, 0.8333, 0.483], ["C", 0.5, 0.3333, 0.483], ["C", 0.6667, 0.6667, 0.483], ["C", 0.8333, 0.0, 0.483], ["C", 0.6667, 0.1667, 0.483], ["C", 0.8333, 0.5, 0.483], ["C", 0.0, 0.8333, 0.483], ["C", 0.0, 0.3333, 0.483], ["Si", 0.1667, 0.6667, 0.4411], ["Si", 0.3333, 0.0, 0.4411], ["Si", 0.1667, 0.1667, 0.4411], ["Si", 0.3333, 0.5, 0.4411], ["Si", 0.5, 0.8333, 0.4411], ["Si", 0.5, 0.3333, 0.4411], ["Si", 0.6667, 0.6667, 0.4411], ["Si", 0.8333, 0.0, 0.4411], ["Si", 0.6667, 0.1667, 0.4411], ["Si", 0.8333, 0.5, 0.4411], ["Si", 0.0, 0.8333, 0.4411], ["Si", 0.0, 0.3333, 0.4411], ["C", 1.0, 0.5, 0.4272], ["C", 0.1667, 0.8333, 0.4272], ["C", 0.0, 0.0, 0.4272], ["C", 0.1667, 0.3333, 0.4272], ["C", 0.3333, 0.6667, 0.4272], ["C", 0.3333, 0.1667, 0.4272], ["C", 0.5, 0.5, 0.4272], ["C", 0.6667, 0.8333, 0.4272], ["C", 0.5, 1.0, 0.4272], ["C", 0.6667, 0.3333, 0.4272], ["C", 0.8333, 0.6667, 0.4272], ["C", 0.8333, 0.1667, 0.4272], ["Si", 1.0, 0.5, 0.3851], ["Si", 0.1667, 0.8333, 0.3851], ["Si", 0.0, 0.0, 0.3851], ["Si", 0.1667, 0.3333, 0.3851], ["Si", 0.3333, 0.6667, 0.3851], ["Si", 0.3333, 0.1667, 0.3851], ["Si", 0.5, 0.5, 0.3851], ["Si", 0.6667, 0.8333, 0.3851], ["Si", 0.5, 1.0, 0.3851], ["Si", 0.6667, 0.3333, 0.3851], ["Si", 0.8333, 0.6667, 0.3851], ["Si", 0.8333, 0.1667, 0.3851], ["C", 0.1667, 0.6667, 0.3711], ["C", 0.3333, 0.0, 0.3711], ["C", 0.1667, 0.1667, 0.3711], ["C", 0.3333, 0.5, 0.3711], ["C", 0.5, 0.8333, 0.3711], ["C", 0.5, 0.3333, 0.3711], ["C", 0.6667, 0.6667, 0.3711], ["C", 0.8333, 0.0, 0.3711], ["C", 0.6667, 0.1667, 0.3711], ["C", 0.8333, 0.5, 0.3711], ["C", 0.0, 0.8333, 0.3711], ["C", 0.0, 0.3333, 0.3711], ["H", 0.1667, 0.6667, 0.3474], ["H", 0.3333, 0.0, 0.3474], ["H", 0.1667, 0.1667, 0.3474], ["H", 0.3333, 0.5, 0.3474], ["H", 0.5, 0.8333, 0.3474], ["H", 0.5, 0.3333, 0.3474], ["H", 0.6667, 0.6667, 0.3474], ["H", 0.8333, 0.0, 0.3474], ["H", 0.6667, 0.1667, 0.3474], ["H", 0.8333, 0.5, 0.3474], ["H", 0.0, 0.8333, 0.3474], ["H", 0.0, 0.3333, 0.3474], ["Si", 0.0004, 0.4993, 0.9992], ["Si", 0.1653, 0.8319, 0.9997], ["Si", 0.0027, 0.0042, 0.0014], ["Si", 0.1695, 0.3363, 0.9989], ["Si", 0.3399, 0.6739, 0.9991], ["Si", 0.3332, 0.1685, 0.9989], ["Si", 0.503, 0.503, 0.9993], ["Si", 0.6711, 0.8371, 0.999], ["Si", 0.4967, 0.0029, 0.9991], ["Si", 0.6671, 0.338, 0.0], ["Si", 0.8347, 0.6716, 0.9998], ["Si", 0.8328, 0.1697, 0.0004], ["C", 0.1675, 0.6659, 0.0132], ["C", 0.3315, 0.0007, 0.0138], ["C", 0.1689, 0.1704, 0.0138], ["C", 0.3371, 0.5039, 0.013], ["C", 0.5051, 0.8396, 0.0132], ["C", 0.5008, 0.3357, 0.0133], ["C", 0.668, 0.6697, 0.0136], ["C", 0.8342, 0.0035, 0.0139], ["C", 0.6653, 0.1701, 0.0133], ["C", 0.835, 0.5037, 0.0131], ["C", 0.0, 0.8348, 0.0141], ["C", 0.0007, 0.3343, 0.0137], ["Si", 0.1668, 0.6663, 0.0555], ["Si", 0.3329, 1.0, 0.0556], ["Si", 0.1673, 0.1675, 0.0557], ["Si", 0.3341, 0.5007, 0.0554], ["Si", 0.5009, 0.8344, 0.0554], ["Si", 0.5, 0.3335, 0.0557], ["Si", 0.6666, 0.6673, 0.0558], ["Si", 0.8332, 0.0007, 0.0559], ["Si", 0.666, 0.1672, 0.0557], ["Si", 0.8338, 0.5008, 0.0557], ["Si", 0.0, 0.8333, 0.056], ["Si", 0.0004, 0.3336, 0.0557], ["C", 0.1667, 0.5, 0.0698], ["C", 0.3333, 0.8333, 0.0698], ["C", 0.1667, 1.0, 0.0698], ["C", 0.3333, 0.3333, 0.0698], ["C", 0.5, 0.6667, 0.0698], ["C", 0.5, 0.1667, 0.0698], ["C", 0.6667, 0.5, 0.0698], ["C", 0.8333, 0.8333, 0.0698], ["C", 0.6667, 1.0, 0.0698], ["C", 0.8333, 0.3333, 0.0698], ["C", 0.0, 0.6667, 0.0698], ["C", 0.0, 0.1667, 0.0698], ["Si", 0.1667, 0.5, 0.1119], ["Si", 0.3333, 0.8333, 0.1119], ["Si", 0.1667, 1.0, 0.1119], ["Si", 0.3333, 0.3333, 0.1119], ["Si", 0.5, 0.6667, 0.1119], ["Si", 0.5, 0.1667, 0.1119], ["Si", 0.6667, 0.5, 0.1119], ["Si", 0.8333, 0.8333, 0.1119], ["Si", 0.6667, 1.0, 0.1119], ["Si", 0.8333, 0.3333, 0.1119], ["Si", 0.0, 0.6667, 0.1119], ["Si", 0.0, 0.1667, 0.1119], ["C", 0.1667, 0.6667, 0.1259], ["C", 0.3333, 0.0, 0.1259], ["C", 0.1667, 0.1667, 0.1259], ["C", 0.3333, 0.5, 0.1259], ["C", 0.5, 0.8333, 0.1259], ["C", 0.5, 0.3333, 0.1259], ["C", 0.6667, 0.6667, 0.1259], ["C", 0.8333, 0.0, 0.1259], ["C", 0.6667, 0.1667, 0.1259], ["C", 0.8333, 0.5, 0.1259], ["C", 0.0, 0.8333, 0.1259], ["C", 0.0, 0.3333, 0.1259], ["Si", 0.1667, 0.6667, 0.1679], ["Si", 0.3333, 0.0, 0.1679], ["Si", 0.1667, 0.1667, 0.1679], ["Si", 0.3333, 0.5, 0.1679], ["Si", 0.5, 0.8333, 0.1679], ["Si", 0.5, 0.3333, 0.1679], ["Si", 0.6667, 0.6667, 0.1679], ["Si", 0.8333, 0.0, 0.1679], ["Si", 0.6667, 0.1667, 0.1679], ["Si", 0.8333, 0.5, 0.1679], ["Si", 0.0, 0.8333, 0.1679], ["Si", 0.0, 0.3333, 0.1679], ["C", 1.0, 0.5, 0.1817], ["C", 0.1667, 0.8333, 0.1817], ["C", 0.0, 0.0, 0.1817], ["C", 0.1667, 0.3333, 0.1817], ["C", 0.3333, 0.6667, 0.1817], ["C", 0.3333, 0.1667, 0.1817], ["C", 0.5, 0.5, 0.1817], ["C", 0.6667, 0.8333, 0.1817], ["C", 0.5, 1.0, 0.1817], ["C", 0.6667, 0.3333, 0.1817], ["C", 0.8333, 0.6667, 0.1817], ["C", 0.8333, 0.1667, 0.1817], ["Si", 1.0, 0.5, 0.2238], ["Si", 0.1667, 0.8333, 0.2238], ["Si", 0.0, 0.0, 0.2238], ["Si", 0.1667, 0.3333, 0.2238], ["Si", 0.3333, 0.6667, 0.2238], ["Si", 0.3333, 0.1667, 0.2238], ["Si", 0.5, 0.5, 0.2238], ["Si", 0.6667, 0.8333, 0.2238], ["Si", 0.5, 1.0, 0.2238], ["Si", 0.6667, 0.3333, 0.2238], ["Si", 0.8333, 0.6667, 0.2238], ["Si", 0.8333, 0.1667, 0.2238], ["C", 0.1667, 0.6667, 0.2378], ["C", 0.3333, 0.0, 0.2378], ["C", 0.1667, 0.1667, 0.2378], ["C", 0.3333, 0.5, 0.2378], ["C", 0.5, 0.8333, 0.2378], ["C", 0.5, 0.3333, 0.2378], ["C", 0.6667, 0.6667, 0.2378], ["C", 0.8333, 0.0, 0.2378], ["C", 0.6667, 0.1667, 0.2378], ["C", 0.8333, 0.5, 0.2378], ["C", 0.0, 0.8333, 0.2378], ["C", 0.0, 0.3333, 0.2378], ["H", 0.1667, 0.6667, 0.2616], ["H", 0.3333, 0.0, 0.2616], ["H", 0.1667, 0.1667, 0.2616], ["H", 0.3333, 0.5, 0.2616], ["H", 0.5, 0.8333, 0.2616], ["H", 0.5, 0.3333, 0.2616], ["H", 0.6667, 0.6667, 0.2616], ["H", 0.8333, 0.0, 0.2616], ["H", 0.6667, 0.1667, 0.2616], ["H", 0.8333, 0.5, 0.2616], ["H", 0.0, 0.8333, 0.2616], ["H", 0.0, 0.3333, 0.2616], ["O", 0.687, 0.1679, 0.9121], ["Ta", 0.4902, 0.1575, 0.6704], ["O", 0.1415, 0.5986, 0.8044], ["O", 0.8781, 0.8454, 0.8564], ["O", 0.8236, 0.5142, 0.7139], ["O", 0.1037, 0.686, 0.8787], ["O", 0.3693, 0.8403, 0.7533], ["Ta", 0.851, 0.9417, 0.7356], ["O", 0.5006, 0.0219, 0.6438], ["O", 0.5287, 0.5056, 0.9625], ["O", 0.3226, 0.5443, 0.6946], ["O", 0.888, 0.6707, 0.8208], ["O", 0.6615, 0.7377, 0.808], ["O", 0.153, 0.342, 0.804], ["Ta", 0.153, 0.53, 0.6753], ["O", 0.3679, 0.5783, 0.9022], ["O", 0.7378, 0.5656, 0.7686], ["Y", 0.8834, 0.6419, 0.8713], ["Y", 0.0748, 0.0517, 0.8682], ["O", 0.3364, 0.0036, 0.6968], ["O", 0.3352, 0.1685, 0.963], ["O", 0.8156, 0.9757, 0.9122], ["Ta", 0.8809, 0.8763, 0.9337], ["O", 0.0113, 0.0191, 0.6462], ["O", 0.6288, 0.6624, 0.6985], ["Ta", 0.5375, 0.1786, 0.7836], ["O", 0.393, 0.8938, 0.9033], ["O", 0.1715, 0.4661, 0.8583], ["O", 0.6216, 0.1557, 0.6991], ["O", 0.8252, 0.676, 0.9624], ["O", 0.8158, 0.1753, 0.9636], ["O", 0.9953, 0.9981, 0.9651], ["O", 0.0408, 0.685, 0.7593], ["O", 0.7313, 0.308, 0.7761], ["O", 0.3895, 0.6222, 0.7851], ["Ta", 0.3885, 0.4472, 0.88], ["O", 0.8363, 0.0132, 0.8017], ["O", 0.1571, 0.8258, 0.9637], ["O", 0.3513, 0.6864, 0.9631], ["O", 0.7592, 0.6904, 0.9102], ["Ta", 0.6698, 0.5187, 0.9344], ["O", 0.4895, 0.301, 0.8025], ["O", 0.9281, 0.1329, 0.7519], ["O", 0.4963, 0.8453, 0.6975], ["Ta", 0.9786, 0.3447, 0.8674], ["Y", 0.112, 0.9232, 0.6776], ["O", 0.158, 0.1567, 0.6979], ["Y", 0.2826, 0.9928, 0.9353], ["Ta", 0.2763, 0.5622, 0.8209], ["O", 0.9294, 0.8302, 0.7123], ["Ta", 0.883, 0.669, 0.7411], ["O", 0.5378, 0.4352, 0.9005], ["O", 0.3298, 0.1476, 0.645], ["O", 0.8367, 0.6689, 0.6459], ["O", 0.0012, 0.4225, 0.7584], ["Y", 0.9087, 0.4994, 0.797], ["O", 0.1736, 0.3464, 0.9631], ["O", 0.0176, 0.5061, 0.6442], ["Ta", 0.2864, 0.8314, 0.8682], ["O", 0.052, 0.9254, 0.9109], ["O", 0.6256, 0.0646, 0.7517], ["O", 0.0168, 0.3408, 0.6942], ["O", 0.6893, 0.8437, 0.9622], ["O", 0.6361, 0.8196, 0.6452], ["O", 0.1426, 0.6508, 0.7021], ["O", 0.4196, 0.1354, 0.7472], ["O", 0.4881, 0.0055, 0.9625], ["O", 0.2492, 0.9766, 0.8602], ["O", 0.6816, 0.3581, 0.9618], ["O", 0.8785, 0.4208, 0.8467], ["Ta", 0.8153, 0.315, 0.9356], ["O", 0.4691, 0.3021, 0.6951], ["O", 0.1656, 0.8289, 0.6436], ["O", 0.3713, 0.7549, 0.8401], ["O", 0.4234, 0.5013, 0.8386], ["O", 0.9487, 0.1705, 0.8561], ["Y", 0.6838, 0.514, 0.6773], ["O", 0.9147, 0.858, 0.7678], ["Ta", 0.0028, 0.1734, 0.673], ["Y", 0.2022, 0.6084, 0.7502], ["O", 0.155, 0.3336, 0.6459], ["O", 0.6651, 0.8391, 0.7464], ["O", 0.6442, 0.3237, 0.6459], ["O", 0.1742, 0.1512, 0.76], ["O", 0.862, 0.1674, 0.6449], ["Y", 0.601, 0.9448, 0.9305], ["O", 0.8034, 0.4721, 0.9128], ["O", 0.9892, 0.4805, 0.9624], ["O", 0.9842, 0.3617, 0.9095], ["O", 0.517, 0.0341, 0.8087], ["Y", 0.1956, 0.5163, 0.9367], ["O", 0.5063, 0.5261, 0.6468], ["O", 0.2357, 0.2655, 0.8853], ["O", 0.4034, 0.409, 0.7454], ["Ta", 0.5047, 0.6907, 0.6758], ["Y", 0.5273, 0.5122, 0.7884], ["Ta", 0.8619, 0.8384, 0.8142], ["O", 0.0704, 0.0312, 0.8168], ["Ta", 0.4715, 0.97, 0.7233], ["O", 0.8526, 0.0366, 0.6979], ["Y", 0.8292, 0.2716, 0.7328], ["Ta", 0.3224, 0.2337, 0.7285], ["O", 0.322, 0.6557, 0.6454], ["Y", 0.5822, 0.8858, 0.7888], ["Ta", 0.0469, 0.1547, 0.7893]]}, "structure_after_r2scan": {"lattice_angstrom": [[9.228, 5.328, 0.0], [-9.228, 5.328, 0.0], [0.0, 0.0, 45.004]], "sites_fractional": [["Si", 0.0006, 0.4987, 0.6085], ["Si", 0.1672, 0.8303, 0.6082], ["Si", 0.9999, 0.9986, 0.6088], ["Si", 0.1659, 0.3323, 0.6092], ["Si", 0.3291, 0.6639, 0.6087], ["Si", 0.3313, 0.1613, 0.6091], ["Si", 0.5003, 0.5025, 0.6103], ["Si", 0.6617, 0.8293, 0.6094], ["Si", 0.4983, 0.9984, 0.6078], ["Si", 0.6642, 0.3305, 0.6091], ["Si", 0.8348, 0.6674, 0.6105], ["Si", 0.8363, 0.1648, 0.6091], ["C", 0.1653, 0.664, 0.5942], ["C", 0.3328, 0.9981, 0.594], ["C", 0.1665, 0.1659, 0.5956], ["C", 0.3327, 0.4985, 0.5957], ["C", 0.4967, 0.831, 0.5951], ["C", 0.498, 0.3328, 0.5962], ["C", 0.6671, 0.6659, 0.5955], ["C", 0.8313, 0.9962, 0.5957], ["C", 0.6688, 0.1661, 0.5957], ["C", 0.832, 0.498, 0.5962], ["C", 0.0, 0.833, 0.5954], ["C", 1.0, 0.3319, 0.5948], ["Si", 0.1666, 0.6662, 0.5527], ["Si", 0.333, 0.9995, 0.5527], ["Si", 0.1668, 0.1666, 0.5532], ["Si", 0.3332, 0.4995, 0.5533], ["Si", 0.4989, 0.8326, 0.553], ["Si", 0.4995, 0.3336, 0.5535], ["Si", 0.6669, 0.6665, 0.5535], ["Si", 0.8328, 0.9988, 0.5533], ["Si", 0.6675, 0.1669, 0.5532], ["Si", 0.8328, 0.4995, 0.5535], ["Si", 0.9996, 0.8332, 0.5533], ["Si", 0.0, 0.3331, 0.553], ["C", 0.1667, 0.5, 0.5391], ["C", 0.3333, 0.8333, 0.5391], ["C", 0.1667, 1.0, 0.5391], ["C", 0.3333, 0.3333, 0.5391], ["C", 0.5, 0.6667, 0.5391], ["C", 0.5, 0.1667, 0.5391], ["C", 0.6667, 0.5, 0.5391], ["C", 0.8333, 0.8333, 0.5391], ["C", 0.6667, 1.0, 0.5391], ["C", 0.8333, 0.3333, 0.5391], ["C", 0.0, 0.6667, 0.5391], ["C", 0.0, 0.1667, 0.5391], ["Si", 0.1667, 0.5, 0.497], ["Si", 0.3333, 0.8333, 0.497], ["Si", 0.1667, 1.0, 0.497], ["Si", 0.3333, 0.3333, 0.497], ["Si", 0.5, 0.6667, 0.497], ["Si", 0.5, 0.1667, 0.497], ["Si", 0.6667, 0.5, 0.497], ["Si", 0.8333, 0.8333, 0.497], ["Si", 0.6667, 1.0, 0.497], ["Si", 0.8333, 0.3333, 0.497], ["Si", 0.0, 0.6667, 0.497], ["Si", 0.0, 0.1667, 0.497], ["C", 0.1667, 0.6667, 0.483], ["C", 0.3333, 0.0, 0.483], ["C", 0.1667, 0.1667, 0.483], ["C", 0.3333, 0.5, 0.483], ["C", 0.5, 0.8333, 0.483], ["C", 0.5, 0.3333, 0.483], ["C", 0.6667, 0.6667, 0.483], ["C", 0.8333, 0.0, 0.483], ["C", 0.6667, 0.1667, 0.483], ["C", 0.8333, 0.5, 0.483], ["C", 0.0, 0.8333, 0.483], ["C", 0.0, 0.3333, 0.483], ["Si", 0.1667, 0.6667, 0.4411], ["Si", 0.3333, 0.0, 0.4411], ["Si", 0.1667, 0.1667, 0.4411], ["Si", 0.3333, 0.5, 0.4411], ["Si", 0.5, 0.8333, 0.4411], ["Si", 0.5, 0.3333, 0.4411], ["Si", 0.6667, 0.6667, 0.4411], ["Si", 0.8333, 0.0, 0.4411], ["Si", 0.6667, 0.1667, 0.4411], ["Si", 0.8333, 0.5, 0.4411], ["Si", 0.0, 0.8333, 0.4411], ["Si", 0.0, 0.3333, 0.4411], ["C", 1.0, 0.5, 0.4272], ["C", 0.1667, 0.8333, 0.4272], ["C", 0.0, 0.0, 0.4272], ["C", 0.1667, 0.3333, 0.4272], ["C", 0.3333, 0.6667, 0.4272], ["C", 0.3333, 0.1667, 0.4272], ["C", 0.5, 0.5, 0.4272], ["C", 0.6667, 0.8333, 0.4272], ["C", 0.5, 1.0, 0.4272], ["C", 0.6667, 0.3333, 0.4272], ["C", 0.8333, 0.6667, 0.4272], ["C", 0.8333, 0.1667, 0.4272], ["Si", 1.0, 0.5, 0.3851], ["Si", 0.1667, 0.8333, 0.3851], ["Si", 0.0, 0.0, 0.3851], ["Si", 0.1667, 0.3333, 0.3851], ["Si", 0.3333, 0.6667, 0.3851], ["Si", 0.3333, 0.1667, 0.3851], ["Si", 0.5, 0.5, 0.3851], ["Si", 0.6667, 0.8333, 0.3851], ["Si", 0.5, 1.0, 0.3851], ["Si", 0.6667, 0.3333, 0.3851], ["Si", 0.8333, 0.6667, 0.3851], ["Si", 0.8333, 0.1667, 0.3851], ["C", 0.1667, 0.6667, 0.3711], ["C", 0.3333, 0.0, 0.3711], ["C", 0.1667, 0.1667, 0.3711], ["C", 0.3333, 0.5, 0.3711], ["C", 0.5, 0.8333, 0.3711], ["C", 0.5, 0.3333, 0.3711], ["C", 0.6667, 0.6667, 0.3711], ["C", 0.8333, 0.0, 0.3711], ["C", 0.6667, 0.1667, 0.3711], ["C", 0.8333, 0.5, 0.3711], ["C", 0.0, 0.8333, 0.3711], ["C", 0.0, 0.3333, 0.3711], ["H", 0.1667, 0.6667, 0.3474], ["H", 0.3333, 0.0, 0.3474], ["H", 0.1667, 0.1667, 0.3474], ["H", 0.3333, 0.5, 0.3474], ["H", 0.5, 0.8333, 0.3474], ["H", 0.5, 0.3333, 0.3474], ["H", 0.6667, 0.6667, 0.3474], ["H", 0.8333, 0.0, 0.3474], ["H", 0.6667, 0.1667, 0.3474], ["H", 0.8333, 0.5, 0.3474], ["H", 0.0, 0.8333, 0.3474], ["H", 0.0, 0.3333, 0.3474], ["Si", 0.0001, 0.4986, 0.9996], ["Si", 0.1653, 0.8315, 1.0], ["Si", 0.0029, 0.0031, 0.0012], ["Si", 0.1686, 0.3364, 0.9987], ["Si", 0.3384, 0.6718, 0.9992], ["Si", 0.3327, 0.167, 0.9991], ["Si", 0.5022, 0.5015, 0.9997], ["Si", 0.6702, 0.8355, 0.9995], ["Si", 0.4961, 0.0015, 0.9995], ["Si", 0.6668, 0.3369, 0.0005], ["Si", 0.8339, 0.6699, 0.0003], ["Si", 0.832, 0.1687, 0.0006], ["C", 0.1671, 0.6655, 0.0134], ["C", 0.3314, 0.9999, 0.0141], ["C", 0.1684, 0.1699, 0.0135], ["C", 0.3365, 0.5029, 0.0132], ["C", 0.5042, 0.838, 0.0132], ["C", 0.5001, 0.3343, 0.0134], ["C", 0.6673, 0.6685, 0.0139], ["C", 0.8345, 0.0028, 0.0137], ["C", 0.6648, 0.169, 0.0135], ["C", 0.8347, 0.5028, 0.0134], ["C", 0.9999, 0.834, 0.0142], ["C", 0.9999, 0.3332, 0.0138], ["Si", 0.1666, 0.666, 0.0555], ["Si", 0.3328, 0.9998, 0.0557], ["Si", 0.1671, 0.1674, 0.0556], ["Si", 0.334, 0.5004, 0.0554], ["Si", 0.5007, 0.834, 0.0555], ["Si", 0.4997, 0.3331, 0.0557], ["Si", 0.6664, 0.667, 0.0559], ["Si", 0.8334, 0.0006, 0.0559], ["Si", 0.6658, 0.167, 0.0558], ["Si", 0.8338, 0.5006, 0.0558], ["Si", 0.9999, 0.8331, 0.056], ["Si", 0.0002, 0.3332, 0.0557], ["C", 0.1667, 0.5, 0.0698], ["C", 0.3333, 0.8333, 0.0698], ["C", 0.1667, 1.0, 0.0698], ["C", 0.3333, 0.3333, 0.0698], ["C", 0.5, 0.6667, 0.0698], ["C", 0.5, 0.1667, 0.0698], ["C", 0.6667, 0.5, 0.0698], ["C", 0.8333, 0.8333, 0.0698], ["C", 0.6667, 1.0, 0.0698], ["C", 0.8333, 0.3333, 0.0698], ["C", 0.0, 0.6667, 0.0698], ["C", 0.0, 0.1667, 0.0698], ["Si", 0.1667, 0.5, 0.1119], ["Si", 0.3333, 0.8333, 0.1119], ["Si", 0.1667, 1.0, 0.1119], ["Si", 0.3333, 0.3333, 0.1119], ["Si", 0.5, 0.6667, 0.1119], ["Si", 0.5, 0.1667, 0.1119], ["Si", 0.6667, 0.5, 0.1119], ["Si", 0.8333, 0.8333, 0.1119], ["Si", 0.6667, 1.0, 0.1119], ["Si", 0.8333, 0.3333, 0.1119], ["Si", 0.0, 0.6667, 0.1119], ["Si", 0.0, 0.1667, 0.1119], ["C", 0.1667, 0.6667, 0.1259], ["C", 0.3333, 0.0, 0.1259], ["C", 0.1667, 0.1667, 0.1259], ["C", 0.3333, 0.5, 0.1259], ["C", 0.5, 0.8333, 0.1259], ["C", 0.5, 0.3333, 0.1259], ["C", 0.6667, 0.6667, 0.1259], ["C", 0.8333, 0.0, 0.1259], ["C", 0.6667, 0.1667, 0.1259], ["C", 0.8333, 0.5, 0.1259], ["C", 0.0, 0.8333, 0.1259], ["C", 0.0, 0.3333, 0.1259], ["Si", 0.1667, 0.6667, 0.1679], ["Si", 0.3333, 0.0, 0.1679], ["Si", 0.1667, 0.1667, 0.1679], ["Si", 0.3333, 0.5, 0.1679], ["Si", 0.5, 0.8333, 0.1679], ["Si", 0.5, 0.3333, 0.1679], ["Si", 0.6667, 0.6667, 0.1679], ["Si", 0.8333, 0.0, 0.1679], ["Si", 0.6667, 0.1667, 0.1679], ["Si", 0.8333, 0.5, 0.1679], ["Si", 0.0, 0.8333, 0.1679], ["Si", 0.0, 0.3333, 0.1679], ["C", 1.0, 0.5, 0.1817], ["C", 0.1667, 0.8333, 0.1817], ["C", 0.0, 0.0, 0.1817], ["C", 0.1667, 0.3333, 0.1817], ["C", 0.3333, 0.6667, 0.1817], ["C", 0.3333, 0.1667, 0.1817], ["C", 0.5, 0.5, 0.1817], ["C", 0.6667, 0.8333, 0.1817], ["C", 0.5, 1.0, 0.1817], ["C", 0.6667, 0.3333, 0.1817], ["C", 0.8333, 0.6667, 0.1817], ["C", 0.8333, 0.1667, 0.1817], ["Si", 1.0, 0.5, 0.2238], ["Si", 0.1667, 0.8333, 0.2238], ["Si", 0.0, 0.0, 0.2238], ["Si", 0.1667, 0.3333, 0.2238], ["Si", 0.3333, 0.6667, 0.2238], ["Si", 0.3333, 0.1667, 0.2238], ["Si", 0.5, 0.5, 0.2238], ["Si", 0.6667, 0.8333, 0.2238], ["Si", 0.5, 1.0, 0.2238], ["Si", 0.6667, 0.3333, 0.2238], ["Si", 0.8333, 0.6667, 0.2238], ["Si", 0.8333, 0.1667, 0.2238], ["C", 0.1667, 0.6667, 0.2378], ["C", 0.3333, 0.0, 0.2378], ["C", 0.1667, 0.1667, 0.2378], ["C", 0.3333, 0.5, 0.2378], ["C", 0.5, 0.8333, 0.2378], ["C", 0.5, 0.3333, 0.2378], ["C", 0.6667, 0.6667, 0.2378], ["C", 0.8333, 0.0, 0.2378], ["C", 0.6667, 0.1667, 0.2378], ["C", 0.8333, 0.5, 0.2378], ["C", 0.0, 0.8333, 0.2378], ["C", 0.0, 0.3333, 0.2378], ["H", 0.1667, 0.6667, 0.2616], ["H", 0.3333, 0.0, 0.2616], ["H", 0.1667, 0.1667, 0.2616], ["H", 0.3333, 0.5, 0.2616], ["H", 0.5, 0.8333, 0.2616], ["H", 0.5, 0.3333, 0.2616], ["H", 0.6667, 0.6667, 0.2616], ["H", 0.8333, 0.0, 0.2616], ["H", 0.6667, 0.1667, 0.2616], ["H", 0.8333, 0.5, 0.2616], ["H", 0.0, 0.8333, 0.2616], ["H", 0.0, 0.3333, 0.2616], ["O", 0.6865, 0.1741, 0.9125], ["Ta", 0.4916, 0.1495, 0.6704], ["O", 0.1408, 0.5712, 0.8053], ["O", 0.8605, 0.8303, 0.8574], ["O", 0.8182, 0.5023, 0.7155], ["O", 0.1219, 0.6327, 0.89], ["O", 0.3656, 0.8207, 0.7532], ["Ta", 0.8469, 0.9215, 0.7344], ["O", 0.5019, 0.0152, 0.6441], ["O", 0.5276, 0.5033, 0.9629], ["O", 0.3232, 0.536, 0.6948], ["O", 0.9078, 0.6651, 0.8253], ["O", 0.6593, 0.71, 0.8085], ["O", 0.1499, 0.3134, 0.804], ["Ta", 0.1524, 0.5203, 0.6753], ["O", 0.3634, 0.5458, 0.9027], ["O", 0.7488, 0.55, 0.7722], ["Y", 0.9267, 0.6744, 0.8778], ["Y", 0.0551, 0.0329, 0.8693], ["O", 0.3334, 0.9961, 0.6973], ["O", 0.3343, 0.1634, 0.9633], ["O", 0.821, 0.975, 0.913], ["Ta", 0.871, 0.8651, 0.9353], ["O", 0.0109, 0.0135, 0.6462], ["O", 0.6305, 0.6588, 0.6984], ["Ta", 0.5393, 0.1536, 0.7845], ["O", 0.401, 0.8907, 0.9035], ["O", 0.1766, 0.4259, 0.8591], ["O", 0.618, 0.1427, 0.7], ["O", 0.8238, 0.6733, 0.9629], ["O", 0.812, 0.1723, 0.9637], ["O", 0.9962, 0.9929, 0.9648], ["O", 0.0449, 0.6687, 0.7608], ["O", 0.734, 0.2837, 0.7785], ["O", 0.3895, 0.5973, 0.7859], ["Ta", 0.3831, 0.416, 0.88], ["O", 0.833, 0.9883, 0.803], ["O", 0.1605, 0.8278, 0.964], ["O", 0.3475, 0.6824, 0.9633], ["O", 0.7446, 0.6834, 0.9113], ["Ta", 0.6642, 0.5108, 0.9346], ["O", 0.4918, 0.2752, 0.804], ["O", 0.9226, 0.1079, 0.7531], ["O", 0.4943, 0.8348, 0.6975], ["Ta", 0.9803, 0.3294, 0.8689], ["Y", 0.1081, 0.9129, 0.6769], ["O", 0.1568, 0.1452, 0.6985], ["Y", 0.2878, 0.9911, 0.9355], ["Ta", 0.2723, 0.5286, 0.8208], ["O", 0.932, 0.8138, 0.7129], ["Ta", 0.8881, 0.656, 0.743], ["O", 0.5353, 0.4129, 0.9017], ["O", 0.3324, 0.1442, 0.6455], ["O", 0.839, 0.6676, 0.6466], ["O", 0.9992, 0.4045, 0.7587], ["Y", 0.9085, 0.4838, 0.7987], ["O", 0.172, 0.3497, 0.9631], ["O", 0.0162, 0.501, 0.6448], ["Ta", 0.2798, 0.7869, 0.872], ["O", 0.0307, 0.886, 0.9102], ["O", 0.6215, 0.0429, 0.7523], ["O", 0.018, 0.3311, 0.6949], ["O", 0.6892, 0.8423, 0.9626], ["O", 0.637, 0.8162, 0.6454], ["O", 0.1392, 0.6364, 0.7029], ["O", 0.4208, 0.118, 0.748], ["O", 0.4873, 0.0029, 0.9629], ["O", 0.1832, 0.8828, 0.8623], ["O", 0.681, 0.3562, 0.9624], ["O", 0.887, 0.4021, 0.8466], ["Ta", 0.8203, 0.3191, 0.936], ["O", 0.4734, 0.2939, 0.6964], ["O", 0.1689, 0.8243, 0.6437], ["O", 0.3609, 0.7141, 0.8431], ["O", 0.4238, 0.4714, 0.8387], ["O", 0.9348, 0.1486, 0.8591], ["Y", 0.6874, 0.5105, 0.6777], ["O", 0.9122, 0.8413, 0.768], ["Ta", 0.0015, 0.1656, 0.6725], ["Y", 0.2022, 0.5876, 0.7503], ["O", 0.1545, 0.3281, 0.6463], ["O", 0.6634, 0.817, 0.7468], ["O", 0.6446, 0.3185, 0.6466], ["O", 0.173, 0.1234, 0.7603], ["O", 0.8605, 0.1621, 0.6454], ["Y", 0.6114, 0.9561, 0.9309], ["O", 0.8163, 0.482, 0.9145], ["O", 0.9892, 0.4797, 0.9629], ["O", 0.983, 0.3447, 0.9112], ["O", 0.5152, 0.0071, 0.8095], ["Y", 0.1954, 0.5194, 0.9355], ["O", 0.5068, 0.5207, 0.6471], ["O", 0.2449, 0.226, 0.8864], ["O", 0.3982, 0.3857, 0.7467], ["Ta", 0.5043, 0.6824, 0.675], ["Y", 0.527, 0.4853, 0.7892], ["Ta", 0.8587, 0.8133, 0.8155], ["O", 0.0663, 0.0074, 0.8188], ["Ta", 0.4657, 0.9552, 0.7236], ["O", 0.8534, 0.0278, 0.6984], ["Y", 0.8276, 0.2504, 0.7338], ["Ta", 0.3227, 0.2141, 0.7281], ["O", 0.3214, 0.6508, 0.6458], ["Y", 0.5833, 0.8618, 0.789], ["Ta", 0.0451, 0.1255, 0.7892]]}, "definitions": "The barrier for holes is the channel's valence edge less the insulator's, and that for electrons is the insulator's conduction edge less the channel's. By our own rule, the glass's valence edge passes over one filled level for every 20 anions, which in oxides usually puts it 0.2 to 0.7 eV under the highest, and with nitrogen can put it further. Its conduction edge passes over up to as many empty levels that are spread over fewer than ten atoms.", "run_times": ["r²SCAN and HSE06 on the channel's crystal (8 atoms): 8 s on 16 vCPUs (Intel Xeon).", "melt, quench and vibrations of the glass with PET-MAD, 6 runs (99 atoms): 1,060 to 2,200 s each on 4 vCPUs (AMD EPYC, Intel Xeon).", "r²SCAN relaxation of the glass in the DFT code, 6 runs (99 atoms): 220 to 513 s each on 16 vCPUs (AMD EPYC, Intel Xeon).", "levels of the glass in the DFT code, once with HSE06 and twice with dielectric-dependent PBE0, 6 runs (99 atoms): 176 to 459 s each on 16 vCPUs (AMD EPYC, Intel Xeon).", "melt and quench of the insulator on the channel with PET-MAD, 10 runs (273 atoms): 1,175 to 2,125 s each on 16 vCPUs (AMD EPYC, Intel Xeon).", "r²SCAN relaxation of the stack in the DFT code, 10 runs (369 atoms): 215 to 579 s each on 16 vCPUs (AMD EPYC, Intel Xeon)."]}